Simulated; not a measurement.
{"formula": "Ba", "space_group": "Im-3m", "property": "sound speeds, the Debye temperature, and rough estimates of the thermal conductivity", "method": {"name": "Christoffel's equation for sound, starting from the crystal as relaxed in optB86b-vdW", "program": "VASP 6.6.1", "run_in": "optB86b-vdW", "by_quantity": ["Debye temperature, longitudinal speed of sound, transverse speed of sound: optB86b-vdW, from the elastic constants"], "in_general": "The elastic constants, from strained cells in the ground state's own method, give the speeds and the Debye temperature. Cahill's model gives the conductivity of a glass, and Slack's formula a rough one for the crystal, with no scattering calculated and the anharmonicity guessed from Poisson's ratio. In our test on 51 measured crystals, with r²SCAN's elastic constants, Slack's was typically off by a factor of 2.6, either way. The ground state's own program gives the stresses. Our own scripts fit the elastic constants to them, and apply the published formulas."}, "structure": {"cell": {"a": 4.893}, "sites": [["Ba", "2a", 0, 0, 0]], "relaxed_in": "optB86b-vdW", "starting_structure": "a measured one from the Crystallography Open Database"}, "values": {"longitudinal_sound_speed_of_a_polycrystal_in_km/s": 2.13, "shear_sound_speed_of_a_polycrystal_in_km/s": 1.26, "Debye_mean_of_the_sound_speeds_in_km/s": 1.33, "highest_sound_speed_in_any_direction_in_km/s": 2.5, "lowest_sound_speed_in_any_direction_in_km/s": 0.8, "acoustic_impedance_of_a_polycrystal_in_MRayl": 8.3, "Debye_temperature_from_the_elastic_constants_in_K": 102, "least_lattice_thermal_conductivity_at_300_K_by_Cahill's_model_in_W/(m_K)": 0.17, "lattice_thermal_conductivity_at_300_K_by_Slack's_formula_in_W/(m_K)": null}, "notes_on_the_results": {"notes": ["Sound, from the elastic constants by VASP's optB86b-vdW: in a polycrystal 2.13 km/s lengthwise and 1.26 in shear, from a bulk modulus of 9.5 GPa, a shear modulus of 6.2 GPa and a density of 3.89 g/cm³. Its acoustic impedance is 8.3 MRayl.", "The three waves' speeds in km/s are 1.82, 1.69 and 1.69 along a. Over all directions they range from 0.80 to 2.50.", "Debye temperature: 102 K, from a mean speed of 1.33 km/s, which is over the single crystal's directions and weights the slowest waves most.", "Cahill's model gives 0.17 W/(m K) at 300 K for the conductivity that its lattice would have as a glass, which is roughly the least that it could have.", "In optB86b-vdW it is a metal, whose electrons carry and scatter heat, so Slack's estimate is left out."]}, "run_times": {"this_calculation": ["The learned potential PET-OMat, finite-difference Hessian to precondition DFT's relaxation, 2 runs (1 atom): 1 s each on 4 vCPUs (AMD EPYC).", "VASP, optB86b-vdW relaxation in a fixed cell for the elastic constants, 2 runs (1 atom, 19×19×19 k-mesh, 1 step): 68 to 76 s each on 16 vCPUs (AMD EPYC).", "Together these used 39 vCPU-minutes."]}}